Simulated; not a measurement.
{"formula": "CdInSbTe", "space_group": "R3m", "property": "piezoelectric response", "method": {"name": "r²SCAN+rVV10, from the Berry phases and stresses of strained cells, the Born charges and the vibrations at Γ, at 0 K, with the response to a field in r²SCAN", "program": "dft", "known_error": "In our tests of r²SCAN on three crystals like wurtzite, d₃₃ was 2 to 20% from the measured one, and a soft crystal's coefficients, or those whose electrons' and atoms' parts largely cancel, can be much further off."}, "notes": ["The coefficients are the independent ones of one domain, in Voigt's notation, with x along a and y in the plane of a and b. e is for a held strain, and d for a free crystal.", "The remaining notes are on the crystal's structure and ground state.", "The ground state's two gaps alone don't show whether spin–orbit coupling has inverted the bands.", "Without spin–orbit coupling, a narrow gap in r²SCAN+rVV10 of a compound of Sb, Te, Hg or Tl can be too wide as well as too narrow.", "With spin–orbit coupling a gap in r²SCAN+rVV10 is usually too narrow, unless the bands are inverted, so it needn't be nearer the real one than the gap without."], "caution": "Some of these results are doubtful; see the notes after them.", "structure": {"cell": {"a": 4.605, "c": 22.666}, "sites": [["Cd", "3a", 0, 0, 0], ["In", "3a", 0, 0, 0.4961], ["Sb", "3a", 0, 0, 0.123], ["Te", "3a", 0, 0, 0.6217]], "relaxed_in": "r²SCAN+rVV10", "starting_structure": "a calculated one, made by putting other elements into a structure from the Materials Project or the Crystallography Open Database and relaxing it with the learned potential PET-OMat"}, "values": {"largest_longitudinal_e_C_per_m2": 0.03, "largest_longitudinal_d_pC_per_N": 0.6, "largest_shear_d_pC_per_N": 1.6, "size_of_hydrostatic_d_pC_per_N": 0.1, "largest_longitudinal_g_mV_m_per_N": 5.3, "largest_thickness_coupling_k2_percent": 0.0, "largest_shear_thickness_coupling_k2_percent": 0.0, "largest_clamped_film_e31f_C_per_m2": 0.03, "largest_harvesting_figure_GPa": 0.0, "e_C_per_m2": {"e15": 0.03, "e22": 0.01, "e31": -0.01, "e33": -0.01}, "d_pC_per_N": {"d15": 1.6, "d22": 0.1, "d31": -0.1, "d33": 0.0}, "elastic_constants_GPa": {"C11": 72.5, "C12": 31.7, "C13": 27.7, "C33": 78.0, "C44": 15.3, "C14": -6.1}}, "ground_state": {"method": "r²SCAN+rVV10", "program": "dft", "energy_above_hull_meV_per_atom": 17, "magnetic_order": "none"}, "notes_on_the_results": {"notes": ["The longitudinal e is largest in size along (x, y, z) = (0.00, 0.90, 0.43), at +0.03 C/m². Of that, +0.74 comes from the electrons with the atoms held, and −0.71 from the atoms' shifts.", "A plate's most nearly longitudinal thickness vibration has a coupling k² of under 0.1%, however the plate is cut. A shear thickness vibration's k² is under 0.1% in any cut.", "In a film that its substrate holds in the plane, the transverse coefficient e₃₁,f, which is the charge on its faces for a stretch in the plane, is up to 0.03 C/m² in size, with the film's normal along (x, y, z) = (0.00, 0.89, 0.45). The harvesting figure e₃₁,f²/ε is under 0.1 GPa.", "In size, the largest longitudinal d is 0.6 pC/N, along (x, y, z) = (0.00, 0.84, 0.54). The largest voltage coefficient g of a plate with electrodes on its faces, which is d over the free crystal's permittivity, both along its normal, is 5.3 mV m/N, along (x, y, z) = (0.00, 0.84, 0.54). The largest shear coefficient of any cut is 1.6 pC/N in size, with the field along a, and the shear in a plane that contains the field. The hydrostatic coefficient, which is the polarisation that an equal pressure on all sides gives, is 0.1 pC/N in size. For a field along the polar axis, in whichever sense gives the larger result, the least of the three principal strain coefficients is 0.0 pC/N. That is no further from zero than its error of 0.8 pC/N, so its sign isn't settled.", "No total e here reaches 0.1 C/m², and two programs' values can differ by 0.02 C/m², so e and the figures that follow from it are rough.", "Spin–orbit coupling may invert the bands, and these values, which leave it out, could then be far off."]}, "run_times": {"this_property": ["r²SCAN+rVV10 finite-difference Γ-point phonons with their ground state (4 atoms, 256 k-points): 78 s on 4 vCPUs (Intel Xeon 6975P-C).", "r²SCAN DFPT permittivity and Born charges with their ground state (4 atoms, 256 k-points, 256-point k-mesh for the density and further k-points of its own for the field's response): 3.6 min on 4 vCPUs (Intel Xeon Platinum 8259CL).", "r²SCAN+rVV10 single point with Berry-phase polarisation, 5 runs (4 atoms, 10×10×10 k-mesh): 66 s to 5.4 min each on 4 vCPUs, summing to 11 min.", "Together these used 64 vCPU-minutes."]}}